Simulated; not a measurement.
{"formula": "EuBi2O4I", "space_group": "P4/mmm", "property": "effective masses", "method": {"name": "r²SCAN without spin–orbit coupling or phonons, as the bare bands' conductivity masses, averaged over each edge's carriers at 300 K", "program": "The DFT code and BoltzTraP2 26.3.1", "known_error": "We have no test on magnets or on bands as narrow as its electrons', whose masses depend strongly on the functional, and whose real carriers often hop as small polarons."}, "notes": ["A carrier's mass is the harmonic mean over directions.", "The distance to the next band is the least at one k-point, among the states within 0.1 eV of the edge.", "The masses are averaged over magnetic domains.", "Spin–orbit coupling on its heavy atoms can change the masses markedly.", "The moments are held in their order, which a real crystal may have lost at 300 K. Another order, even of nearly the same energy, can halve or double a heavy mass.", "The remaining notes are on the crystal's structure and ground state.", "r²SCAN puts Eu's filled 4f levels too high, which narrows the gap of a compound of divalent Eu or closes it, and its volume can be 5% too small. It also binds trivalent Eu too weakly, by about 0.6 eV for each Eu atom beyond its usual error, in our test against measurement.", "The ground state's two gaps alone don't show whether spin–orbit coupling has inverted the bands.", "Beside the open 4f shell of trivalent Ce, Eu or Yb, the gap in r²SCAN usually opens at the 4f levels, and was 4 to 8 times too narrow in our tests on five oxides.", "With spin–orbit coupling a gap in r²SCAN is usually too narrow, unless the bands are inverted, so it needn't be nearer the real one than the gap without.", "r²SCAN can choose the wrong magnetic order, or give one to a crystal that really has none."], "caution": "Some of these results are doubtful; see the notes after them.", "values": {"electron_mass_mₑ": 19, "electron_masses_by_direction_mₑ": {"in the ab plane": 16, "along c": 35}, "electron_density_of_states_mass_mₑ": 9.5, "effective_density_of_conduction_states_at_300_K_per_cm3": 7.4e+20, "distance_to_the_next_conduction_band_of_its_spin_eV": 1.14, "hole_mass_mₑ": 0.95, "hole_masses_by_direction_mₑ": {"in the ab plane": 0.66, "along c": 7.2}, "hole_density_of_states_mass_mₑ": 3.7, "effective_density_of_valence_states_at_300_K_per_cm3": 1.8e+20, "distance_to_the_next_valence_band_of_its_spin_eV": 0.04}, "structure": {"cell": {"a": 3.944, "c": 9.708}, "sites": [["Eu", "1a", 0, 0, 0], ["Bi", "2h", 0.5, 0.5, 0.2568], ["O", "4i", 0, 0.5, 0.1462], ["I", "1b", 0, 0, 0.5]], "relaxed_in": "r²SCAN", "starting_structure": "a measured one from the Crystallography Open Database"}, "ground_state": {"method": "r²SCAN", "program": "dft", "energy_above_hull_meV_per_atom": 0, "magnetic_order": "antiferromagnetic"}, "notes_on_the_results": {"notes": ["The gap of these bands, 0.55 eV, is well under HSE06's, 2.13, so their edges may be other states than the real ones, or have other shapes.", "The magnetic cell is twice as large as the crystal's primitive cell. That folds the bands, so the next band can be the same one, brought from another wavevector.", "The remaining notes are on the crystal's structure and ground state.", "Its Eu has a moment of about 6 μB, which marks it as trivalent, or nearly so. The real trivalent ion has no moment in its ground state, since its orbital moment, which is left out here, cancels its spin. r²SCAN also puts its one empty majority-spin 4f level at or just above the Fermi level, which closes any real gap or makes it far too narrow."]}, "run_times": {"this_property": ["r²SCAN single point with band energies, 6 runs (16 atoms, 128 k-points, spin-polarised): from 12 s (bands at 40 k-points) to 45 s (bands at 320 k-points) on 16 vCPUs, summing to 3.4 min.", "BoltzTraP2, band interpolation and Boltzmann transport (16 atoms, 16 bands, 739 irreducible k-points): 20 s on 4 vCPUs (Intel Xeon).", "Together these used 55 vCPU-minutes."]}}